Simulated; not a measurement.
{"formula": "Ba2TbNbO6", "space_group": "I4/m", "property": "formation and cohesive energy", "units": {"formation energy": "eV per atom"}, "notes": ["The measured volume is a single paper's, mostly at room temperature, and other papers' can differ from it by 1 or 2%.", "These energies are for 0 K, without zero-point motion, and without spin–orbit coupling unless their method names it.", "The starting structure is a measured one from the Crystallography Open Database, with 10 atoms in the primitive cell.", "Our PAW files hold the 4f electrons of Tb in the core, as those of a trivalent ion, so its 4f moments and levels are left out unless a method treats that shell by name.", "A method without structure_from relaxed the crystal itself. Its time sums all of its runs on this crystal, with any search of magnetic orders. A method with structure_from starts from that ground state, whose runs its time leaves out, and so does one with relaxed_again_from, which then relaxes the crystal by its own method. Runs on elements and free atoms, which many crystals share, are mostly left out too. Machines differ, so like runs' times can differ severalfold. K-points are counted before symmetry."], "calculated": {"the local density approximation": [{"method": "LDA", "program": "dft", "notes": ["Its PAW files were made for PBE, and in tests two programs' LDA formation energies typically differed by 0.01 eV per atom, and by 0.02 in oxides."], "values": {"formation energy": -3.452}, "volume_above_measured_percent": -4.4, "vCPU_hours": 0.04, "longest_run": "LDA relaxation (10 atoms, 4×4×4 k-mesh, 7 steps): 12 s on 4 vCPUs (AMD EPYC)"}], "GGAs": [{"method": "BLYP", "program": "dft", "values": {"formation energy": -3.217}, "volume_above_measured_percent": 5.3, "vCPU_hours": 0.046, "longest_run": "BLYP relaxation (10 atoms, 4×4×4 k-mesh, 6 steps): 16 s on 4 vCPUs (AMD EPYC)"}, {"method": "PBE", "program": "dft", "values": {"formation energy": -3.083}, "volume_above_measured_percent": 1.9, "vCPU_hours": 0.046, "longest_run": "PBE relaxation (10 atoms, 4×4×4 k-mesh, 6 steps): 16 s on 4 vCPUs (AMD EPYC)"}, {"method": "PBEsol", "program": "dft", "values": {"formation energy": -3.178}, "volume_above_measured_percent": -1.8, "vCPU_hours": 0.039, "longest_run": "PBEsol relaxation (10 atoms, 4×4×4 k-mesh, 6 steps): 12 s on 4 vCPUs (AMD EPYC)"}, {"method": "revPBE", "program": "dft", "values": {"formation energy": -2.921}, "volume_above_measured_percent": 3.9, "vCPU_hours": 0.046, "longest_run": "revPBE relaxation (10 atoms, 4×4×4 k-mesh, 6 steps): 15 s on 4 vCPUs (AMD EPYC)"}, {"method": "RPBE", "program": "dft", "values": {"formation energy": -2.904}, "volume_above_measured_percent": 4.7, "vCPU_hours": 0.046, "longest_run": "RPBE relaxation (10 atoms, 4×4×4 k-mesh, 6 steps): 16 s on 4 vCPUs (AMD EPYC)"}], "GGAs with dispersion forces": [{"method": "PBE+D3", "program": "dft", "values": {"formation energy": -3.166}, "volume_above_measured_percent": 0.0, "vCPU_hours": 0.046, "longest_run": "PBE+D3 relaxation (10 atoms, 4×4×4 k-mesh, 6 steps): 14 s on 4 vCPUs (AMD EPYC)"}, {"method": "revPBE+D3", "program": "dft", "values": {"formation energy": -3.077}, "volume_above_measured_percent": 0.3, "vCPU_hours": 0.042, "longest_run": "revPBE+D3 relaxation (10 atoms, 4×4×4 k-mesh, 6 steps): 13 s on 4 vCPUs (AMD EPYC)"}], "meta-GGAs": [{"method": "r²SCAN", "program": "dft", "values": {}, "volume_above_measured_percent": 0.1, "vCPU_hours": 0.062, "longest_run": "r²SCAN relaxation (10 atoms, 4×4×4 k-mesh, 6 steps): 19 s on 4 vCPUs (AMD EPYC)"}, {"method": "r²SCAN+D3", "program": "dft", "values": {}, "volume_above_measured_percent": -0.7, "vCPU_hours": 0.059, "longest_run": "r²SCAN+D3 relaxation (10 atoms, 4×4×4 k-mesh, 5 steps): 15 s on 4 vCPUs (AMD EPYC)"}, {"method": "r²SCAN+D4", "program": "dft", "values": {}, "volume_above_measured_percent": -0.5, "vCPU_hours": 0.064, "longest_run": "r²SCAN+D4 relaxation (10 atoms, 4×4×4 k-mesh, 6 steps): 21 s on 4 vCPUs (AMD EPYC)"}, {"method": "r²SCAN+rVV10", "program": "dft", "values": {}, "volume_above_measured_percent": -0.9, "vCPU_hours": 0.089, "longest_run": "r²SCAN+rVV10 relaxation (10 atoms, 4×4×4 k-mesh, 5 steps): 26 s on 4 vCPUs (AMD EPYC)"}], "hybrid functionals": [{"method": "B3LYP", "program": "dft", "values": {"formation energy": -3.371}, "volume_above_measured_percent": 2.4, "vCPU_hours": 0.39, "longest_run": "B3LYP relaxation (10 atoms, 3×3×3 k-mesh, 5 steps): 44 s on 16 vCPUs (Intel Xeon)"}, {"method": "HSE06", "program": "dft", "values": {"formation energy": -3.194}, "volume_above_measured_percent": -0.6, "vCPU_hours": 0.37, "longest_run": "HSE06 relaxation (10 atoms, 3×3×3 k-mesh, 4 steps): 43 s on 16 vCPUs (Intel Xeon)"}, {"method": "HSE06+D3", "program": "dft", "values": {"formation energy": -3.301}, "volume_above_measured_percent": -3.2, "vCPU_hours": 0.48, "longest_run": "HSE06+D3 relaxation (10 atoms, 3×3×3 k-mesh, 5 steps): 59 s on 16 vCPUs (Intel Xeon)"}, {"method": "HSEsol", "program": "dft", "values": {"formation energy": -3.292}, "volume_above_measured_percent": -3.0, "vCPU_hours": 0.38, "longest_run": "HSEsol relaxation (10 atoms, 3×3×3 k-mesh, 5 steps): 36 s on 16 vCPUs (AMD EPYC)"}, {"method": "PBE0", "program": "dft", "values": {}, "volume_above_measured_percent": -0.6, "vCPU_hours": 0.36, "longest_run": "PBE0 relaxation (10 atoms, 3×3×3 k-mesh, 4 steps): 35 s on 16 vCPUs (AMD EPYC)"}, {"method": "r²SCAN0", "program": "dft", "values": {"formation energy": -3.424}, "volume_above_measured_percent": -1.4, "vCPU_hours": 0.44, "longest_run": "r²SCAN0 relaxation (10 atoms, 3×3×3 k-mesh, 5 steps): 57 s on 16 vCPUs (Intel Xeon)"}, {"method": "r²SCANh", "program": "dft", "values": {"formation energy": -3.403}, "volume_above_measured_percent": -0.5, "vCPU_hours": 0.29, "longest_run": "r²SCANh relaxation (10 atoms, 3×3×3 k-mesh, 4 steps): 27 s on 16 vCPUs (AMD EPYC)"}]}, "notes_on_the_results": {"notes_on_several_methods": [{"methods": ["r²SCAN", "r²SCAN+D3", "r²SCAN+D4", "r²SCAN+rVV10"]}]}}